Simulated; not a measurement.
{"formula": "Bi3FeMo2O12", "space_group": "C2/c", "property": "relaxed structure and ground state", "method": {"name": "r²SCAN+rVV10", "program": "dft", "spin_orbit_shift_from": {"band gap": "r²SCAN+rVV10+SOC", "formation energy": "r²SCAN+rVV10+SOC"}, "in_general": "The crystal is relaxed with density functional theory in a plane-wave PAW code, using r²SCAN+rVV10, with spin. That is r²SCAN, a meta-GGA functional, with the nonlocal rVV10 term for dispersion forces. DFT starts from a learned potential's guess (PET-MAD or PET-OMat) where that lies near the starting structure, and from the starting structure too where the guess goes far. A few collinear magnetic orders are tried wherever a moment survives, and the relaxation keeps the starting symmetry unless such an order lowers it. All this is at 0 K, for perfectly ordered crystals, without zero-point energy, spin–orbit coupling or a Hubbard U."}, "values": {"volume_Å3_per_atom": 13.57, "density_g_per_cm3": 7.25, "formation_energy_eV_per_atom": -1.827, "cohesive_energy_eV_per_atom": 5.09, "band_gap_eV": 2.22, "formation_energy_with_spin_orbit_eV_per_atom": -1.743, "band_gap_with_spin_orbit_eV": 2.14, "magnetic_order": "antiferromagnetic", "net_spin_moment_μB_per_formula_unit": 0.0, "largest_atomic_spin_moment_μB": 3.74}, "structure": {"cell": {"a": 16.856, "b": 11.567, "c": 5.256, "beta": 107.52}, "sites": [["Bi", "4e", 0, 0.15, 0.25], ["Bi", "8f", 0.1516, 0.3864, 0.4072], ["Fe", "4e", 0, 0.6213, 0.25], ["Mo", "8f", 0.168, 0.1264, 0.9212], ["O", "8f", 0.05, 0.2934, 0.5297], ["O", "8f", 0.0878, 0.4573, 0.0035], ["O", "8f", 0.0907, 0.0446, 0.6909], ["O", "8f", 0.1152, 0.2083, 0.1165], ["O", "8f", 0.2178, 0.2117, 0.7389], ["O", "8f", 0.2459, 0.0401, 0.1432]], "relaxed_in": "r²SCAN+rVV10", "starting_structure": "a calculated one from the Materials Project", "before_relaxation": {"space_group": "C2/c", "cell": {"a": 17.137, "b": 11.834, "c": 5.348, "beta": 107.61}, "sites": [["Bi", "4e", 0, 0.1559, 0.25], ["Bi", "8f", 0.1519, 0.3876, 0.41], ["Fe", "4e", 0, 0.6181, 0.25], ["Mo", "8f", 0.1681, 0.1284, 0.9244], ["O", "8f", 0.0498, 0.2967, 0.5293], ["O", "8f", 0.0879, 0.4585, 0.0076], ["O", "8f", 0.0904, 0.0475, 0.6969], ["O", "8f", 0.1158, 0.2095, 0.1231], ["O", "8f", 0.2167, 0.2124, 0.737], ["O", "8f", 0.247, 0.0416, 0.1417]]}}, "notes_on_the_results": {"notes": ["Relaxed Bi₃FeMo₂O₁₂: space group C2/c, 36 atoms in the primitive cell, 13.57 Å³ per atom, 7.25 g/cm³", "Neighbours: Bi1 has 8 O (4 at 2.21 to 2.35 and 4 at 2.66 to 2.79 Å). Bi2 has 8 O at 2.23 to 2.78 Å. Fe has 4 O at 1.90 Å [FeO₄ tetrahedron, angles 102 to 123°]. Mo has 4 O (2 at 1.76, 1 at 1.78 and 1 at 1.81 Å) [MoO₄ tetrahedron, angles 106 to 114°]. O1 and O2 have 1 Fe at 1.90 Å and 2 Bi at 2.21 to 2.27 Å. O3, O5 and O6 have 1 Mo at 1.76 to 1.78 Å and 2 Bi at 2.55 to 2.79 Å. O4 has 1 Mo at 1.81 Å and 2 Bi at 2.35 and 2.53 Å. The shortest Bi–Fe distance is 3.54 Å, Bi–Bi 3.66 Å, Bi–Mo 3.75 Å, Fe–Fe 3.85 Å, Mo–Mo 3.89 Å and Fe–Mo 3.98 Å.", "Formation energy: −1.827 eV per atom, from rhombohedral Bi (space group R-3m), ferromagnetic bcc Fe (space group Im-3m), bcc Mo (space group Im-3m) and O₂ molecules.", "Magnetism: antiferromagnetic, with no net moment. Spins are opposed in half of the Fe–Fe pairs at 3.85 Å and in all at 5.26 Å. The spins form (1 1 −1) layers 1.2 to 3.6 Å apart, two up and two down. The moments within atomic spheres, whose radii are about 0.4 of each atom's shortest bond and so grow with it, are Fe ±3.74, O1 ±0.14, O2 ±0.14 μB.", "This is the lowest state found from ten collinear starts. On the structure relaxed from parallel spins, rougher runs with fewer k-points give the states these energies in meV per Fe, by the share of Fe–Fe pairs that are opposed: this order (half at 3.85 Å and none at 8.57 Å), −6.7; half at 3.85 Å and half at 8.57 Å, −6.6; half at 3.85 Å and all at 8.57 Å, −6.6; all at 3.85 Å and all at 8.57 Å, −3.1; parallel, 0. With the full k-points, and relaxed only where that promised a gain, this state lies 6.6 meV per Fe below parallel spins. Relaxing this order promised next to no gain, so its structure is the one to which the parallel start relaxed. The list leaves out further states, from −3.1 up.", "Band gap (r²SCAN+rVV10): 2.22 eV. Whether it is direct is left open, since the calculated cell, of 72 atoms, is nearly 6 copies of a smaller one, whose bands it folds together.", "Band gap in r²SCAN+rVV10, with spin–orbit coupling: 2.14 eV, against 2.22 eV without it.", "Spin moments in μB with the coupling (and without it, on the same k-mesh), given without their signs, and started from the ground state's own along c: Fe 3.73 (3.74). Orbital moments aren't counted.", "In r²SCAN+rVV10 the coupling raises the formation energy by 0.084 eV per atom, to −1.743."]}, "run_times": {"this_calculation": ["The learned potential PET-OMat, first guess at the structure, which DFT may not use (36 atoms): 9 s on 4 vCPUs (Intel Xeon).", "r²SCAN+rVV10 single point, 16 runs (spin-polarised): from 7 s (36 atoms, 18 k-points, light settings) to 96 s (72 atoms, 48 k-points) on 16 vCPUs, summing to 5.4 min.", "r²SCAN+rVV10 single point (36 atoms, 12 k-points, light settings): 10 s on 4 vCPUs (AMD EPYC).", "r²SCAN+rVV10 relaxation (36 atoms, 24 k-points, spin-polarised, 7 steps): 29 s on 16 vCPUs (AMD EPYC).", "r²SCAN+rVV10 single point with band energies, 3 runs (72 atoms, 48 k-points, spin-polarised): from 2.1 min (bands at 36 k-points) to 4.9 min (bands at 45 k-points) on 16 vCPUs (AMD EPYC), summing to 9.6 min.", "r²SCAN+rVV10+SOC single point with band energies (72 atoms, 8 k-points, bands at 13 k-points): 25 min on 16 vCPUs (AMD EPYC).", "Together these used 11 vCPU-hours."]}}